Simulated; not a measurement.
{"formula": "Bi2Mg4O9", "space_group": "P-3c1", "property": "orbital make-up of the electronic states", "method": {"name": "r²SCAN, with Löwdin's projections of the states", "program": "our DFT code", "known_error": "In our tests on 61 crystals, our DFT code and VASP agreed within 0.05 eV on a centre and 1 point on a share nine times in ten, but another choice of orbitals often changes a share by 10 to 60% of itself, and typically moves a centre by 0.1 eV, or by 0.3 for an early metal's d and 0.7 for a metal's p."}, "notes": ["Our DFT code projects the states on free atoms' orbitals, made orthogonal by Löwdin's method, and our own script averages over energy, so counts and shares are approximate.", "A shell's centre is the mean energy of the middle 80% of its filled states, over all its element's atoms, and its marks are the means around their 10% and 90% points. Its count includes its share of the bonds, so a formally empty shell has one too.", "What a shell has below the lowest energy that is counted, as in the 2s bands of N, O and F, is left out, so its count can be short.", "Energies are from the valence-band top, and states are counted down to −12 eV, or −17 for Bi 6s. A shell may have gaps between its marks, so its centre is a mean and needn't be a level. Weight in a distant band can pull a mark far out, and the centre too.", "The shares of the highest filled and the lowest empty state are means over any states that are degenerate with them. Those within 0.3 eV can differ, since a flatter band nearby can outweigh that state.", "The rest of the states lies in shells that aren't named, such as most elements' outer s, or in no orbital, as between the atoms. Most metals' empty p shells aren't projected on, so their neighbours' counts and shares take in part of that weight.", "These states are calculated without spin–orbit coupling, which would split Bi 6p.", "The remaining notes are on the crystal's structure and ground state.", "The gap in r²SCAN is typically 20 to 30% too narrow, by our tests."], "structure": {"cell": {"a": 5.287, "c": 14.23}, "sites": [["Bi", "4c", 0, 0, 0.1406], ["Mg", "4d", "1/3", "2/3", 0.0166], ["Mg", "4d", "1/3", "2/3", 0.3124], ["O", "6f", 0.2966, 0, 0.25], ["O", "12g", 0.0298, 0.3704, 0.9163]], "relaxed_in": "r²SCAN", "starting_structure": "a calculated one from the Alexandria database"}, "values": {"filled_shells": {"Bi 6s": {"electrons_per_atom": 1.0, "centre_eV": -8.37, "lower_mark_eV": -8.7, "upper_mark_eV": -7.4}, "Bi 6p": {"electrons_per_atom": 1.1, "centre_eV": -3.61, "lower_mark_eV": -4.4, "upper_mark_eV": -2.0}, "O 2p": {"electrons_per_atom": 5.2, "centre_eV": -1.66, "lower_mark_eV": -4.2, "upper_mark_eV": -0.3}}, "shares_within_0.3_eV_of_the_valence_band_top_percent": {"O 2p": 98, "the rest": 2}, "shares_within_0.3_eV_of_the_conduction_band_bottom_percent": {"O 2p": 48, "Bi 6s": 23, "the rest": 29}, "shares_of_the_highest_filled_state_percent": {"O 2p": 98, "the rest": 2}, "shares_of_the_lowest_empty_state_percent": {"O 2p": 43, "Bi 6s": 22, "the rest": 34}}, "ground_state": {"method": "r²SCAN", "program": "our DFT code", "energy_above_hull_meV_per_atom": 0, "magnetic_order": "none"}, "run_times": {"this_property": ["Our DFT code, r²SCAN single point with density of states (30 atoms, 108 k-points, 576-point k-mesh for the density of states): 24 s on 16 vCPUs (AMD EPYC)."]}}